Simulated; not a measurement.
{"formula": "GaAl3P4", "space_group": "P-43m", "property": "a dopant's or impurity's charge states, levels and formation energy", "of": {"defect": "Cr on Ga's site"}, "series": ["Guests on Ga's site in GaAl3P4 (P-43m)", "Cr on Ga's site in different crystals"], "results": {"r²SCAN": {"method": {"name": "r²SCAN supercell at one k-point, searched from several starting structures in PBEsol, corrected for its size, and set against HSE06's band edges, with the energies of the states that are stable or nearly so from a larger supercell of 96 atoms", "program": "VASP 6.6.1 for the supercells and the alignment of the band edges, and our DFT code for the host's permittivities, gap in HSE06 and competing phases, with our own scripts for the search, the relaxations and the size correction", "known_error": "As it's run here, against 45 measured levels of 3d metals on a site (19 in Si or Ge), this method was 0.21 eV off on average, or 17% of the gap (101% at worst), and mostly too high, where guessing mid-gap is 24% off. Any that it didn't find in the gap (8) count as at its edge. That missed our pass mark, since it often mistook the change from one guest to another. As it's run here, 30 levels of 3d metals were 0.19 eV from measured ones on average, or 22% of their mean depth, and mostly too high. Any that it didn't find in the gap (1) count as at its edge. The tests of the method as it's run here weren't blind: the calculation, and our rules for which values count, were refined after results on those cases had been seen, though nothing was fitted to them. With earlier builds and no larger supercell, a blind test passed our mark on 28 levels of Ti to Cu, nearly all in tetrahedral semiconductors, whose depths were 0.18 eV from measured ones on average (21% of the mean depth), though both in gaps of over 3.5 eV were 0.8 eV too high. Formation energies were checked only for 8 interstitial 3d metals in Si, and were 0.43 eV (16%) from measured ones on average, and mostly too low.", "formation_energies": "They are VASP's, all lowered by 0.01 eV, which is our DFT code's difference from it on single points at a charge of 0, each with its own elements. That is because VASP's PAW files here are lighter."}, "values": {"host_band_gap_in_HSE06_eV": 2.31, "stable_charges": [1, 0, -1, -2], "transition_levels": [{"charges": "+1/0", "above_valence_band_eV": 0.71, "below_conduction_band_eV": 1.59}, {"charges": "0/-1", "above_valence_band_eV": 1.52, "below_conduction_band_eV": 0.79}, {"charges": "-1/-2", "above_valence_band_eV": 2.23, "below_conduction_band_eV": 0.08}], "formation_energy_with_fermi_level_at_valence_band_top_eV": {"+1": 0.93, "0": 1.64, "-1": 3.16, "-2": 5.38}, "formation_energy_with_fermi_level_in_mid_gap_eV": 1.64, "growth_for_these_energies": {"favours_the_defect": "most", "chemical_potentials_from_elements_at_0_K_eV": {"Cr": -1.01, "Ga": -0.91}, "in_equilibrium_with": ["solid GaP from the Materials Project", "solid CrP from the Materials Project"]}, "unpaired_electrons": {"+1": 2, "0": 3, "-1": 4, "-2": 5}}, "bader_charges": {"method": "Bader's partition of r²SCAN's density in our DFT code, on VASP's structures and spins, in units of e. They are usually much smaller than formal charges.", "by_the_cell's_charge": {"+1": {"guest": 1.14, "atom_that_it_replaces": 0.93, "nearest_neighbours": [{"element": "P", "count": 4, "mean_charge": -1.79, "in_the_perfect_crystal": -1.89}]}, "0": {"guest": 1.13, "atom_that_it_replaces": 0.93, "nearest_neighbours": [{"element": "P", "count": 4, "mean_charge": -1.94, "in_the_perfect_crystal": -1.89}]}, "−1": {"guest": 1.02, "atom_that_it_replaces": 0.93, "nearest_neighbours": [{"element": "P", "count": 4, "mean_charge": -2.06, "in_the_perfect_crystal": -1.89}]}, "−2": {"guest": 0.83, "atom_that_it_replaces": 0.93, "nearest_neighbours": [{"element": "P", "count": 4, "mean_charge": -2.15, "in_the_perfect_crystal": -1.89}]}}}, "second_code": {"method": "Our DFT code repeated the stable states in r²SCAN as single points on VASP's structures and spins, with its own PAW files and its own energies of the elements. It then searched each for a lower electronic state, with the spin free and the atoms held. The structures, the band edges, any change in a larger supercell and any hydrogen-like estimate are taken from the first calculation, so those aren't checked.", "levels_above_valence_band": {"(+1/0)": {"VASP_eV": 0.71, "dft_eV": 0.73, "difference_as_percent_of_the_gap": 0.9}, "(0/−1)": {"VASP_eV": 1.52, "dft_eV": 1.53, "difference_as_percent_of_the_gap": 0.6}, "(−1/−2)": {"VASP_eV": 2.23, "dft_eV": 2.24, "difference_as_percent_of_the_gap": 0.7}}, "formation_energy_from_the_elements_in_mid_gap": {"VASP_eV": 1.54, "dft_eV": 1.54, "difference_as_percent": -0.4}, "search_by_charge": {"+1": "It found no state more than 0.05 eV lower.", "0": "It found no state more than 0.05 eV lower.", "−1": "It found no state more than 0.05 eV lower.", "−2": "It found no state more than 0.05 eV lower."}}}, "HSE06": {"method": {"name": "HSE06 supercell at one k-point, with the atoms relaxed from where r²SCAN left them after a search in PBEsol, and corrected for its size, with r²SCAN's changes of energy in a larger supercell of 96 atoms", "program": "Our DFT code, after the semilocal runs in VASP 6.6.1, with our own scripts for the search, the relaxations and the size correction", "known_error": "As it's run here, against 45 measured levels of 3d metals on a site (19 in Si or Ge), this method was 0.18 eV off on average, or 16% of the gap (101% at worst), where guessing mid-gap is 24% off. Any that it didn't find in the gap (7) count as at its edge. That missed our pass mark, since it often mistook the change from one guest to another. As it's run here, 30 levels of 3d metals were 0.18 eV from measured ones on average, or 21% of their mean depth. Any that it didn't find in the gap (5) count as at its edge. The tests of the method as it's run here weren't blind: the calculation, and our rules for which values count, were refined after results on those cases had been seen, though nothing was fitted to them."}, "values": {"host_band_gap_eV": 2.31, "stable_charges": [1, 0, -1, -2], "transition_levels": [{"charges": "+1/0", "above_valence_band_eV": 0.41, "below_conduction_band_eV": 1.9}, {"charges": "0/-1", "above_valence_band_eV": 1.25, "below_conduction_band_eV": 1.06}, {"charges": "-1/-2", "above_valence_band_eV": 2.28, "below_conduction_band_eV": 0.02}], "capture_of_a_carrier": {"charge_before": -1, "captures": "hole", "zero_phonon_line_eV": 1.25, "relaxation_energy_eV": 0.22, "mean_phonon_energy_meV": 40, "huang_rhys_factor": 5.5, "classical_barrier_to_nonradiative_capture_eV": 1.22, "emission_peak_if_radiative_eV": 1.03, "emission_width_at_300_K_eV": 0.27}}}, "DD-RSH-CAM": {"method": {"name": "DD-RSH-CAM supercell at one k-point, with the atoms relaxed from where r²SCAN left them after a search in PBEsol, and corrected for its size, with r²SCAN's changes of energy in a larger supercell of 96 atoms", "program": "Our DFT code, after the semilocal runs in VASP 6.6.1, with our own scripts for the search, the relaxations and the size correction", "known_error": "As it's run here, against 42 measured levels of 3d metals on a site (19 in Si or Ge), this method was 0.23 eV off on average, or 19% of the gap (89% at worst), where guessing mid-gap is 24% off. Any that it didn't find in the gap (7) count as at its edge. That missed our pass mark, since it often mistook the change from one guest to another. It gave no value for 3 more. As it's run here, 27 levels of 3d metals were 0.44 eV from measured ones on average, or 51% of their mean depth. We count that as a miss. Any that it didn't find in the gap (7) count as at its edge. It gave no value for 3 more, which may be the harder ones. The tests of the method as it's run here weren't blind: the calculation, and our rules for which values count, were refined after results on those cases had been seen, though nothing was fitted to them."}, "values": {"host_band_gap_eV": 2.46, "stable_charges": [1, 0, -1], "transition_levels": [{"charges": "+1/0", "above_valence_band_eV": 0.2, "below_conduction_band_eV": 2.26}, {"charges": "0/-1", "above_valence_band_eV": 1.07, "below_conduction_band_eV": 1.39}], "capture_of_a_carrier": {"charge_before": 0, "captures": "electron", "zero_phonon_line_eV": 1.39, "relaxation_energy_eV": 0.25, "mean_phonon_energy_meV": 41, "huang_rhys_factor": 6.0, "classical_barrier_to_nonradiative_capture_eV": 1.3, "emission_peak_if_radiative_eV": 1.14, "emission_width_at_300_K_eV": 0.29}}}}, "formation_energy_from_the_elements_in_mid_gap": {"about": "The guest comes from its element at 0 K, and any atom that it replaces returns to its own, so no compound limits their chemical potentials. The Fermi level is in the middle of HSE06's gap, and each method has its own lowest charge there. The elements have r²SCAN's structures and magnetic orders in each method, but for weak moments and moves worth under 0.05 eV, and any change that r²SCAN found in a larger supercell is added in each. Unless it's noted otherwise, the r²SCAN and rev-vdW-DF2 values are VASP's, shifted by our DFT code's difference from it on single points in r²SCAN. The HSE06 value comes from the same code and supercells as its levels, with no dispersion forces. The rev-vdW-DF2 value comes from single points in VASP on r²SCAN's structures and spins, at each charge within 0.5 eV of the lowest in r²SCAN. HSE06's and rev-vdW-DF2's formation energies haven't been checked against measurements. HSE06's value rests on elemental Cr, and a hybrid is poorly suited to a magnetic metal.", "r²SCAN": {"program": "VASP, shifted towards our DFT code", "charge": 0, "energy_eV": 1.54}, "HSE06": {"program": "our DFT code", "charge": 0, "energy_eV": 1.5, "by_charge_with_fermi_level_at_valence_band_top_eV": {"+1": 1.09, "0": 1.5, "−1": 2.75, "−2": 5.03}}, "rev-vdW-DF2": {"program": "VASP, shifted towards our DFT code", "charge": 0, "energy_eV": 1.79}, "agreement": {"on_the_sign": "they agree", "spread_eV": 0.29, "spread_as_percent_of_the_mean_size": 18}}, "explaining_quantities": {"about": "These are for the first supercell, and the charges that came out stable, except those whose energy is only an estimate. Each functional relaxes from the last one's structure, and stops once it's predicted to gain under 8 meV more (16 in r²SCAN, after its first step), so distances may be a few hundredths of an Å off its own minimum, or still the last one's. One k-point can split bonds that should be equal, by as much as 6% for a soft centre in a narrow gap, and so a splitting of that size doesn't show a real distortion. A guest's move off its site may be false too. Orbitals are Kohn–Sham ones at the supercell's one k-point, which misses the band edges, and count from that functional's own valence-band top with no correction for the cell's charge, so they aren't transition levels. The nearest atoms needn't all be bonded.", "host_band_edges_on_r²SCAN's_structure_with_the_mean_potentials_aligned": {"r²SCAN": {"valence_band_top_eV": 0.0, "conduction_band_bottom_eV": 1.94}, "HSE06": {"valence_band_top_eV": -0.29, "conduction_band_bottom_eV": 2.02}}, "host_static_permittivity_in_r²SCAN_principal_values": [10.0, 10.0, 10.0], "r²SCAN": {"moments_and_shares": "within VASP's atomic spheres", "nearest_atoms_of_the_replaced_atom_Å": {"P": [2.37, 2.37, 2.37, 2.37]}, "by_charge": {"+1": {"nearest_atoms_Å": {"P": [2.32, 2.32, 2.33, 2.33]}, "guest_off_its_site_Å": 0.02, "largest_move_of_a_host_atom_Å": 0.05, "the_cell's_moment_μB": 2, "moment_on_the_guest_μB": 2.28, "highest_filled_orbital": {"eV": -0.54, "percent_on_the_guest": 11}, "lowest_empty_orbital": {"eV": 0.69, "percent_on_the_guest": 64}}, "0": {"nearest_atoms_Å": {"P": [2.37, 2.37, 2.37, 2.37]}, "guest_off_its_site_Å": 0.08, "largest_move_of_a_host_atom_Å": 0.09, "the_cell's_moment_μB": 3, "moment_on_the_guest_μB": 2.76, "highest_filled_orbital": {"eV": 0.46, "percent_on_the_guest": 59}, "lowest_empty_orbital": {"eV": 1.1, "percent_on_the_guest": 68}}, "-1": {"nearest_atoms_Å": {"P": [2.41, 2.41, 2.41, 2.41]}, "guest_off_its_site_Å": 0.01, "largest_move_of_a_host_atom_Å": 0.08, "the_cell's_moment_μB": 4, "moment_on_the_guest_μB": 3.18, "highest_filled_orbital": {"eV": 1.03, "percent_on_the_guest": 70}, "lowest_empty_orbital": {"eV": 1.52, "percent_on_the_guest": 74}}, "-2": {"nearest_atoms_Å": {"P": [2.43, 2.43, 2.43, 2.43]}, "guest_off_its_site_Å": 0.01, "largest_move_of_a_host_atom_Å": 0.06, "the_cell's_moment_μB": 5, "moment_on_the_guest_μB": 3.48, "highest_filled_orbital": {"eV": 1.64, "percent_on_the_guest": 78}, "lowest_empty_orbital": {"eV": 2.48, "percent_on_the_guest": 8}}}}, "HSE06": {"moments_and_shares": "Hirshfeld's and Voronoi's, in our DFT code", "nearest_atoms_of_the_replaced_atom_Å": {"P": [2.37, 2.37, 2.37, 2.37]}, "by_charge": {"+1": {"no_atom_moved_in_this_functional": true, "nearest_atoms_Å": {"P": [2.32, 2.32, 2.33, 2.33]}, "guest_off_its_site_Å": 0.02, "largest_move_of_a_host_atom_Å": 0.05, "the_cell's_moment_μB": 2, "moment_on_the_guest_μB": 2.67, "highest_filled_orbital": {"eV": -0.59, "percent_on_the_guest": 2}, "lowest_empty_orbital": {"eV": 1.08, "percent_on_the_guest": 40}}, "0": {"nearest_atoms_Å": {"P": [2.38, 2.38, 2.38, 2.38]}, "guest_off_its_site_Å": 0.1, "largest_move_of_a_host_atom_Å": 0.11, "the_cell's_moment_μB": 3, "moment_on_the_guest_μB": 3.1, "highest_filled_orbital": {"eV": 0.09, "percent_on_the_guest": 26}, "lowest_empty_orbital": {"eV": 1.56, "percent_on_the_guest": 47}}, "-1": {"nearest_atoms_Å": {"P": [2.43, 2.43, 2.43, 2.43]}, "guest_off_its_site_Å": 0.0, "largest_move_of_a_host_atom_Å": 0.09, "the_cell's_moment_μB": 4, "moment_on_the_guest_μB": 3.59, "highest_filled_orbital": {"eV": 0.59, "percent_on_the_guest": 38}, "lowest_empty_orbital": {"eV": 2.29, "percent_on_the_guest": 53}}, "-2": {"nearest_atoms_Å": {"P": [2.44, 2.44, 2.44, 2.44]}, "guest_off_its_site_Å": 0.0, "largest_move_of_a_host_atom_Å": 0.07, "the_cell's_moment_μB": 5, "moment_on_the_guest_μB": 4.06, "highest_filled_orbital": {"eV": 1.45, "percent_on_the_guest": 53}, "lowest_empty_orbital": {"eV": 2.88, "percent_on_the_guest": 2}}}}, "DD-RSH-CAM": {"moments_and_shares": "Hirshfeld's and Voronoi's, in our DFT code", "nearest_atoms_of_the_replaced_atom_Å": {"P": [2.38, 2.38, 2.38, 2.38]}, "by_charge": {"+1": {"nearest_atoms_Å": {"P": [2.37, 2.37, 2.37, 2.37]}, "guest_off_its_site_Å": 0.02, "largest_move_of_a_host_atom_Å": 0.04, "the_cell's_moment_μB": 2, "moment_on_the_guest_μB": 3.17, "highest_filled_orbital": {"eV": -0.6, "percent_on_the_guest": 1}, "lowest_empty_orbital": {"eV": 1.11, "percent_on_the_guest": 33}}, "0": {"nearest_atoms_Å": {"P": [2.4, 2.4, 2.4, 2.4]}, "guest_off_its_site_Å": 0.12, "largest_move_of_a_host_atom_Å": 0.12, "the_cell's_moment_μB": 3, "moment_on_the_guest_μB": 3.25, "highest_filled_orbital": {"eV": -0.18, "percent_on_the_guest": 14}, "lowest_empty_orbital": {"eV": 1.84, "percent_on_the_guest": 47}}, "-1": {"nearest_atoms_Å": {"P": [2.46, 2.46, 2.46, 2.46]}, "guest_off_its_site_Å": 0.01, "largest_move_of_a_host_atom_Å": 0.1, "the_cell's_moment_μB": 4, "moment_on_the_guest_μB": 3.69, "highest_filled_orbital": {"eV": 0.25, "percent_on_the_guest": 23}, "lowest_empty_orbital": {"eV": 2.96, "percent_on_the_guest": 38}}}}}, "structure": {"host": {"relaxed_in": "r²SCAN", "relaxed_by": "our DFT code", "cell": {"a": 5.473}, "sites": [["Ga", "1a", 0, 0, 0], ["Al", "3c", 0, 0.5, 0.5], ["P", "4e", 0.2502, 0.2502, 0.2502]], "starting_structure": "an ordered model of a disordered alloy, made by putting other elements into a structure from the Materials Project or the Crystallography Open Database and relaxing it with the learned potential PET-OMat"}, "defect_in_r²SCAN": {"supercell_vectors_Å": [[-5.473, -5.473, 5.473], [-5.473, 5.473, 5.473], [-5.473, 0.0, -10.945]], "the_16_nearest_atoms_from_the_guest_by_charge_Å": {"+1": [["P", 1.35, 1.34, 1.34], ["P", -1.34, 1.34, -1.35], ["P", 1.34, -1.35, -1.34], ["P", -1.34, -1.35, 1.34], ["Al", -0.02, 2.73, 2.74], ["Al", -2.74, 0.02, 2.74], ["Al", 0.04, -2.75, 2.73], ["Al", -2.74, 2.74, 0.02], ["Al", -2.73, -2.75, -0.04], ["Al", 0.03, 2.73, -2.75], ["Al", 2.74, -2.75, 0.03], ["Al", -0.03, -2.75, -2.74], ["Al", 2.75, -0.04, 2.74], ["Al", 2.75, 2.74, -0.04], ["Al", -2.74, -0.04, -2.75], ["Al", 2.75, 0.02, -2.75]], "0": [["P", -1.44, -1.25, 1.41], ["P", 1.44, -1.26, -1.4], ["P", 1.36, 1.42, 1.32], ["P", -1.37, 1.43, -1.31], ["Al", -0.01, -2.63, -2.71], ["Al", 0.01, -2.63, 2.72], ["Al", -2.76, -2.64, 0.02], ["Al", 2.76, -2.64, -0.01], ["Al", -2.75, 0.08, -2.71], ["Al", 2.75, 0.08, 2.72], ["Al", 0.0, 2.8, -2.71], ["Al", 0.0, 2.8, 2.72], ["Al", 2.79, 0.09, -2.77], ["Al", 2.75, 2.81, -0.01], ["Al", -2.79, 0.1, 2.78], ["Al", -2.75, 2.82, 0.02]], "-1": [["P", -1.41, -1.35, 1.41], ["P", 1.41, -1.35, -1.42], ["P", -1.42, 1.33, -1.43], ["P", 1.42, 1.33, 1.42], ["Al", -2.72, 2.69, -0.02], ["Al", 0.02, 2.69, 2.73], ["Al", 2.73, 2.69, 0.01], ["Al", -0.01, 2.69, -2.73], ["Al", 2.73, -2.71, -0.03], ["Al", -2.73, -2.72, 0.02], ["Al", -0.02, -2.72, 2.73], ["Al", 0.02, -2.72, -2.73], ["Al", -2.77, -0.03, 2.76], ["Al", 2.77, 0.0, 2.77], ["Al", -2.76, 0.0, -2.77], ["Al", 2.77, -0.03, -2.77]], "-2": [["P", -1.39, -1.42, 1.4], ["P", 1.4, 1.4, 1.4], ["P", 1.39, -1.42, -1.4], ["P", -1.4, 1.4, -1.41], ["Al", -2.72, -0.05, 2.72], ["Al", -2.72, 2.72, -0.03], ["Al", 2.72, -0.05, -2.72], ["Al", -2.72, 0.03, -2.73], ["Al", 0.02, 2.72, 2.72], ["Al", 2.72, 0.03, 2.72], ["Al", 2.72, 2.72, 0.03], ["Al", -0.02, 2.72, -2.73], ["Al", -2.72, -2.75, 0.04], ["Al", 2.73, -2.75, -0.04], ["Al", -0.04, -2.75, 2.73], ["Al", 0.04, -2.75, -2.73]]}}}, "notes": {"on all the methods": ["Charges from +3 to −3 were calculated, in a supercell of 48 atoms whose images lie 9.5 Å apart. There, at one mean-value k-point, away from Γ, VASP relaxed 51 defect structures with PBEsol, and then, with r²SCAN, the best at each charge that the defect held. A relaxation stops, often at its first step in the second functional, once it is predicted to gain under 4 meV more in the first or 8 meV in the second (16 after its first step), and that gain is counted. One that runs out of steps may have up to 50 meV left. The size correction (after Kumagai and Oba) uses a static permittivity of 10.0. Of the structures in PBEsol, 16 began from random distortions, at charges of +1, 0, −1 and −2. Where PBEsol left other forms near the best there, the lowest few were relaxed in r²SCAN too. That stage found no clearly lower state that is counted.", "Only the nearest neighbours are listed, so longer bonds may be left out.", "Every value leaves out spin–orbit coupling, which in r²SCAN narrows the host's gap by 0.02 eV (1%).", "The host was relaxed with its symmetry kept. On a coarser k-mesh that both codes took, VASP's gap with the supercell's PAW files differs from our DFT code's in HSE06 by +0.003 eV (+0.1%), and in DD-RSH-CAM by +0.009 eV (+0.4%).", "DD-RSH-CAM's share of exact exchange comes from the electronic permittivity in r²SCAN, and wasn't made self-consistent. Fitted to the screening in the random-phase approximation on r²SCAN's bands, its inverse range is 1.24 Å⁻¹.", "The search can still miss a lower structure. In 91 settled defects of a random sample, twelve further random starting structures at each charge that they held lowered the least energy at some Fermi level by over 0.1 eV in 11, in r²SCAN's first supercell. The median of those falls was 0.4 eV (17% of the gap), and the largest 1.9 eV. Counting unstable charges too, 27 of 424 states fell by over 0.1 eV. This record's values include no such further random structures.", "To scale any error here, 0.1 eV is 4.3% of this crystal's gap in HSE06. The tests and other runs of ours that the methods' notes cite mostly used earlier builds of the programs."], "on r²SCAN": ["Aligned by the mean electrostatic potential, HSE06's valence-band top lies 0.29 eV below r²SCAN's, and its conduction-band bottom 0.08 eV above r²SCAN's, whose gap is 1.94 eV with the supercell's settings. Unless it is said below, a deep level stays put while those edges move, so its depth changes by that edge's shift.", "With r²SCAN, VASP also relaxed the states that are stable or nearly so in a larger supercell, of 96 atoms whose images lie 13.4 Å apart, and corrected them likewise. That changed their energies by −0.11 eV at +1, −0.06 eV at 0, −0.01 eV at −1 and −0.06 eV at −2. The results include those changes, while the structures and the relaxation that follows a capture are the first cell's. Any other charge takes the change of the nearest one that was repeated. Counting from the valence-band top, the first cell alone gave (+1/0) at 0.67 eV; (0/−1) at 1.46 eV; (−1/−2) at 2.28 eV.", "At a charge of +1, with two unpaired electrons and 83% of the atoms' spin on one Cr, it has 4 P at 2.33 Å, where Ga had 4 P at 2.37 Å. At a charge of 0, with three unpaired electrons and 89% of the atoms' spin on one Cr, it has 4 P at 2.37 Å, where Ga had 4 P at 2.37 Å. At a charge of −1, with four unpaired electrons and 92% of the atoms' spin on one Cr, it has 4 P at 2.41 Å, where Ga had 4 P at 2.37 Å. At a charge of −2, with five unpaired electrons and 91% of the atoms' spin on one Cr, it has 4 P at 2.43 Å, where Ga had 4 P at 2.37 Å.", "These energies put the crystal 3 meV per atom above its competing phases of other formulas, which is within the functional's error, so it is taken as level with them, which narrows the chemical potentials' range or fixes them.", "Of that relaxation, 0.05 eV is the correction for the cell's size, mostly for the ions' polarisation beyond it. The motion and its forces are only those within the cell. By the forces that set off that motion, the phonons' mean energy is 38 meV, and so the Huang–Rhys factor is 5.0. That makes the band 0.20 eV wide at half its height in the cold, and 0.25 eV at 300 K. The two states' parabolas cross 2.3 eV up, which is the classical barrier to capture without light. Any error in HSE06's gap passes into these energies. Stiff modes rule the phonons' mean energy, so the Huang–Rhys factor is a lower bound. This isn't the light of a transition within Cr's own d or f shells, which wasn't calculated. In our tests of an earlier version of this method in GaN, emission peaks were 0.15 to 0.9 eV too low, or 4 to 26% of its gap.", "Where Cr has a partly filled d or f shell, its levels are less sure, since r²SCAN misplaces such a shell. That near the conduction-band bottom, and at so high a charge, (−1/−2) may not lie in the gap at all, given the error of the correction for the cell's size.", "With the Fermi level at the valence-band top, the formation energy is 2.79 eV at a charge of +3. By these runs that charge is never stable, and in a larger cell the defect may not keep it.", "No formation energy is given at a charge of −3, where the spin that lay lowest in PBEsol had some of its charge in a band, so that the one that was kept may be an excited state.", "The chemical potentials rest on energies at 0 K in r²SCAN, by our DFT code, of the elements, the host and any competing phases, each relaxed within its symmetry and searched for lower magnetic states in small cells. Those phases were picked from lists of known and predicted crystals by earlier calculations and learned potentials' estimates, so one may have been missed. Unmeasured cells that seem to be only the host with a little of the guest weren't counted.", "The formation energy depends only on the difference between the two chemical potentials, and other pairs may give the same."], "on HSE06": ["Our DFT code then relaxed the perfect cell and seven of the defect's structures in HSE06, on the same lattice. The perfect cell's atoms hardly moved. The valence-band top and the gap of 2.31 eV are HSE06's by our DFT code for the crystal's own cell, whose atoms were relaxed likewise, but on a k-mesh and with its symmetry kept. That hardly changed the gap.", "At each structure's end our DFT code searched for a lower electronic state, with the net spin free. The atoms were held in that search, so it can miss a state that is lower only once they have moved. At a charge of +3 it found a state 0.33 eV lower, with a net moment of 0.0 μB, which isn't counted, since a carrier is in a band or a wide orbital there, which gains too much by exchange with itself in so small a cell. At a charge of −3 it found a state 2.43 eV lower, with a net moment of 6.0 μB, which isn't counted, since a carrier is in a band or a wide orbital there, which gains too much by exchange with itself in so small a cell.", "With r²SCAN, VASP also relaxed the states that are stable or nearly so in a larger supercell, of 96 atoms whose images lie 13.4 Å apart, and corrected them likewise. That changed their energies by −0.11 eV at +1, −0.06 eV at 0, −0.01 eV at −1 and −0.06 eV at −2. HSE06 wasn't run in that cell, and its energies at those charges are given the same changes. Any other charge takes the change of the nearest one that was repeated.", "As the Fermi level rises through the gap, the defect's charge goes from +1 to 0, then −1, then −2. (+1/0) lies 0.41 eV above the valence-band top and 1.90 eV below the conduction-band bottom. (0/−1) lies 1.25 eV above the valence-band top and 1.06 eV below the conduction-band bottom. (−1/−2) lies 2.28 eV above the valence-band top and 0.02 eV below the conduction-band bottom.", "At a charge of +1, with two unpaired electrons and 80% of the atoms' spin on one Cr, it has 4 P at 2.33 Å, where Ga had 4 P at 2.37 Å. At a charge of 0, with three unpaired electrons and 92% of the atoms' spin on one Cr, it has 4 P at 2.38 Å, where Ga had 4 P at 2.37 Å. At a charge of −1, with four unpaired electrons and 90% of the atoms' spin on one Cr, it has 4 P at 2.43 Å, where Ga had 4 P at 2.37 Å. At a charge of −2, with five unpaired electrons and 81% of the atoms' spin on one Cr, it has 4 P at 2.44 Å, where Ga had 4 P at 2.37 Å.", "The defect's own relaxation in HSE06 gained 0.03 eV at +3, 0.00 eV at +1, 0.01 eV at 0, 0.01 eV at −1, 0.00 eV at −2 and 0.08 eV at −3.", "At a charge of −1 the defect can capture a hole from the valence-band top, which frees 1.25 eV. The atoms then move, by 1.7 amu^½ Å in mass-weighted distance, and give 0.22 eV to phonons, so the emission peaks at 1.03 eV. Of that relaxation, 0.05 eV is the correction for the cell's size, mostly for the ions' polarisation beyond it. The motion and its forces are only those within the cell. By the forces that set off that motion, the phonons' mean energy is 40 meV, and so the Huang–Rhys factor is 5.5. That makes the band 0.22 eV wide at half its height in the cold, and 0.27 eV at 300 K. The two states' parabolas cross 1.2 eV up, which is the classical barrier to capture without light. Any error in HSE06's gap passes into these energies. Stiff modes rule the phonons' mean energy, so the Huang–Rhys factor is a lower bound. This isn't the light of a transition within Cr's own d or f shells, which wasn't calculated. This hybrid's light, as it's calculated here, wasn't checked against measurement.", "Where Cr has a partly filled d or f shell, its levels are less sure, since its starting structures and spins come from semilocal functionals, and a hybrid too can misplace such a shell. That near the conduction-band bottom, and at so high a charge, (−1/−2) may not lie in the gap at all, given the error of the correction for the cell's size."], "on DD-RSH-CAM": ["Our DFT code then relaxed the perfect cell and seven of the defect's structures in DD-RSH-CAM, on the same lattice. The perfect cell's atoms moved by up to 0.01 Å, which gained 0.01 eV, and the defect's structures were given the same moves beforehand. The valence-band top and the gap of 2.46 eV are DD-RSH-CAM's by our DFT code for the crystal's own cell, whose atoms were relaxed likewise, but on a k-mesh and with its symmetry kept. That widened the gap by 0.01 eV. DD-RSH-CAM's share of exact exchange falls from 100% at short range to 13% at long range, which is the inverse of the crystal's electronic permittivity, and is half way between at 0.4 Å.", "At each structure's end our DFT code searched for a lower electronic state, with the net spin free. The atoms were held in that search, so it can miss a state that is lower only once they have moved. At a charge of +3 it found a state 1.29 eV lower, with a net moment of 0.0 μB, which isn't counted, since a carrier is in a band or a wide orbital there, which gains too much by exchange with itself in so small a cell.", "With r²SCAN, VASP also relaxed the states that are stable or nearly so in a larger supercell, of 96 atoms whose images lie 13.4 Å apart, and corrected them likewise. That changed their energies by −0.11 eV at +1, −0.06 eV at 0, −0.01 eV at −1 and −0.06 eV at −2. DD-RSH-CAM wasn't run in that cell, and its energies at those charges are given the same changes. Any other charge takes the change of the nearest one that was repeated.", "As the Fermi level rises through the gap, the defect's charge goes from +1 to 0, then −1. (+1/0) lies 0.20 eV above the valence-band top and 2.26 eV below the conduction-band bottom. (0/−1) lies 1.07 eV above the valence-band top and 1.39 eV below the conduction-band bottom.", "That puts (+1/0) 1.59 eV, (0/−1) 0.79 eV and (−1/−2) 0.08 eV below HSE06's conduction-band bottom.", "At a charge of +1, with two unpaired electrons and 73% of the atoms' spin on one Cr, it has 4 P at 2.37 Å, where Ga had 4 P at 2.38 Å. At a charge of 0, with three unpaired electrons and 90% of the atoms' spin on one Cr, it has 4 P at 2.40 Å, where Ga had 4 P at 2.38 Å. At a charge of −1, with four unpaired electrons and 92% of the atoms' spin on one Cr, it has 4 P at 2.46 Å, where Ga had 4 P at 2.38 Å.", "In DD-RSH-CAM some of the charge is in a band at a charge of −3, so that state is left out.", "The defect's own relaxation in DD-RSH-CAM gained 0.05 eV at +3, 0.03 eV at +1, 0.02 eV at 0, 0.03 eV at −1 and 0.01 eV at −2.", "At a charge of 0 the defect can capture an electron from the conduction-band bottom, which frees 1.39 eV. The atoms then move, by 1.9 amu^½ Å in mass-weighted distance, and give 0.25 eV to phonons, so the emission peaks at 1.14 eV. Of that relaxation, 0.06 eV is the correction for the cell's size, mostly for the ions' polarisation beyond it. The motion and its forces are only those within the cell. By the forces that set off that motion, the phonons' mean energy is 41 meV, and so the Huang–Rhys factor is 6.0. That makes the band 0.24 eV wide at half its height in the cold, and 0.29 eV at 300 K. The two states' parabolas cross 1.3 eV up, which is the classical barrier to capture without light. Any error in DD-RSH-CAM's gap passes into these energies. Stiff modes rule the phonons' mean energy, so the Huang–Rhys factor is a lower bound. This isn't the light of a transition within Cr's own d or f shells, which wasn't calculated. This hybrid's light, as it's calculated here, wasn't checked against measurement.", "Where Cr has a partly filled d or f shell, its levels are less sure, since its starting structures and spins come from semilocal functionals, and a hybrid too can misplace such a shell."]}, "run_times": ["HSE06 single point, with a search for lower states, in our DFT code, 2 runs (48 atoms): 266 to 295 s each on 8 vCPUs (AMD EPYC, Intel Xeon).", "HSE06 relaxation, with a search for lower states, in our DFT code, 9 runs (48 atoms): 138 to 942 s each on 8 vCPUs (AMD EPYC, Intel Xeon).", "HSE06 band edges of the host in our DFT code, 2 runs (8 atoms): 9 to 33 s each on 16 vCPUs (AMD EPYC, Intel Xeon).", "HSE06 relaxation of the host's own cell in our DFT code (8 atoms): 13 s on 8 vCPUs (AMD EPYC).", "DD-RSH-CAM single point, with a search for lower states, in our DFT code, 2 runs (48 atoms): 145 to 1,444 s each on 8 vCPUs (AMD EPYC, Intel Xeon).", "DD-RSH-CAM relaxation, with a search for lower states, in our DFT code, 8 runs (48 atoms): 147 to 2,778 s each on 8 vCPUs (AMD EPYC, Intel Xeon).", "DD-RSH-CAM band edges of the host in our DFT code, 2 runs (8 atoms): 9 to 14 s each on 16 vCPUs (AMD EPYC).", "DD-RSH-CAM relaxation of the host's own cell in our DFT code (8 atoms): 17 s on 8 vCPUs (AMD EPYC).", "HSE06 single point of a reference in our DFT code, 2 runs (2 to 4 atoms): 28 to 29 s each on 8 vCPUs (AMD EPYC).", "r²SCAN single point, with a search for lower states, in our DFT code, 5 runs (48 atoms): 27 to 149 s each on 8 vCPUs (AMD EPYC, Intel Xeon).", "r²SCAN single point of a reference in our DFT code, 2 runs (2 to 4 atoms): 5 to 8 s each on 8 vCPUs (AMD EPYC)."]}